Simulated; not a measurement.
{"material": "amorphous B₀.₆Ga₀.₄O₁.₅ on GaP", "family": "amorphous insulators on silicon, germanium and other cubic channels", "design": {"channel": "GaP", "host": "B", "guest": "Ga", "share": 0.4, "nitrogen": 0}, "what": "one periodic stack of amorphous B₀.₆Ga₀.₄O₁.₅ and GaP(001), with two interfaces", "formula": "Ga72B36O102P40", "method": "A stack is periodic, with two abrupt interfaces on GaP(001), and has no native oxide, interlayer, hydrogen or fixed charge. Both of the channel's faces end in Ga. The insulator has just enough extra anions to take the electrons of the faces' cut bonds. The insulator was melted and quenched between the faces by the learned potential PET-MAD, with every mass set to 25 u, under restraints that keep the channel whole, its back bonds free of anions, the anions apart and the film unpolarised. Then r²SCAN relaxed it for up to about eight steps at one k-point, with the channel's inner planes held, and lined up the two sides by the potentials at their atoms. The insulator's edges are medians over 6 cells of the glass alone, which PET-MAD quenched and r²SCAN relaxed. They are from PBE0 with 1/ε∞ of exact exchange, in one snapshot of PET-MAD's zero-point and 300 K vibrations. The channel's edges are HSE06's at r²SCAN's lattice, with the valence edge raised as spin–orbit coupling raises r²SCAN's. The code is our DFT code, but for the channel's lattice and spin–orbit shift and the glass's ε∞, which are VASP's.", "check_against_measurements": {"summary": "This method failed its check, against internal photoemission from one group on 12 channels and photoemission from seven groups on silicon. Between channels, a change in the insulator's conduction edge over the channel's valence edge was 0.68 eV off (root mean square), where 0.5 was allowed and predicting no change gives 0.70. A change of insulator was 0.69 eV off for electrons, against 0.64, and 0.87 for holes, against 0.92. Without silica, both were about twice as far off as predicting no change. Against internal photoemission, the conduction edges of insulators other than silica lay 0.5 eV too low on silicon, on average, and 0.5 eV too high on germanium. Barriers for holes were 0.7 eV too high on average, and Al₂O₃'s and HfO₂'s on silicon 0.9 to 2.3 eV too high. Nine of the alloy channels weren't compared, SiGe among them. The channel's gap, which the barrier for electrons subtracts, is unchecked, as are the density, the permittivity and the bonds.", "properties": {}}, "caveats": ["The potential feels no long-range field, and it sets where the ions near the interface end up, and so the interface's dipole. Melting eight pairs again in r²SCAN moved their mean barriers by up to 0.7 eV, and the standard errors leave that out.", "A stack has a gap if r²SCAN gives it over 0.3 eV at its one k-point. The others are averaged in, and the mean is unsound if they are the majority.", "By our own rule, a cell is partly crystallised if its cations' strongest Bragg peak is over half a perfect crystal's. Glassy ones have 0.15 to 0.4 of it, and some lie between.", "The hybrid's gaps of these glasses can miss those of real films by about 2 eV either way. Silica's is 9.9 eV against a measured 8.9 (Afanas'ev and Stesmans, 2000)."], "this_stack": {"electron_barrier_ev": 1.735, "hole_barrier_ev": 3.379, "r2scan_gap_at_one_k_point_ev": 2.414}, "mean_of_all_stacks": {"electron_barrier_ev": 1.492, "hole_barrier_ev": 3.618, "percent_with_a_gap": 100.0}, "partly_crystallised": false, "strongest_bragg_peak_of_the_cations": 0.162, "mean_atom_of_the_channel_faces": {"bonds_to_insulator_anions": 2.062, "bonds_to_insulator_cations": 0.125, "bonds_along_the_face": 0.0, "share_with_under_four_bonds": 0.0}, "largest_force_left_ev_angstrom": 0.053, "quench_ps": 14.1, "structure_from_learned_potential": {"lattice_angstrom": [[10.9, 0.0, 0.0], [0.0, 10.9, 0.0], [0.0, 0.0, 34.305]], "sites_fractional": [["Ga", 0.9859, 0.9845, 0.3835], ["Ga", 0.266, 0.2597, 0.3846], ["Ga", 0.0245, 0.5305, 0.3985], ["Ga", 0.2366, 0.7379, 0.3976], ["Ga", 0.5244, 0.0114, 0.4009], ["Ga", 0.7271, 0.2306, 0.3988], ["Ga", 0.4856, 0.4885, 0.4005], ["Ga", 0.7722, 0.7561, 0.3959], ["P", 0.1234, 0.382, 0.3563], ["P", 0.3857, 0.1137, 0.3556], ["P", 0.1314, 0.8705, 0.3531], ["P", 0.3747, 0.6222, 0.3589], ["P", 0.6266, 0.3791, 0.3605], ["P", 0.8687, 0.1322, 0.3556], ["P", 0.63, 0.8744, 0.3597], ["P", 0.8845, 0.6281, 0.3557], ["Ga", 0.0013, 0.2536, 0.3171], ["Ga", 0.2529, 0.0005, 0.3161], ["Ga", 0.001, 0.7503, 0.3154], ["Ga", 0.2527, 0.5027, 0.3171], ["Ga", 0.5052, 0.2529, 0.3182], ["Ga", 0.7472, 0.9992, 0.3172], ["Ga", 0.5006, 0.7487, 0.3197], ["Ga", 0.7519, 0.5022, 0.3193], ["P", 0.125, 0.125, 0.278], ["P", 0.375, 0.375, 0.278], ["P", 0.125, 0.625, 0.278], ["P", 0.375, 0.875, 0.278], ["P", 0.625, 0.125, 0.278], ["P", 0.875, 0.375, 0.278], ["P", 0.625, 0.625, 0.278], ["P", 0.875, 0.875, 0.278], ["Ga", 0.0, 0.0, 0.2383], ["Ga", 0.25, 0.25, 0.2383], ["Ga", 0.0, 0.5, 0.2383], ["Ga", 0.25, 0.75, 0.2383], ["Ga", 0.5, 0.0, 0.2383], ["Ga", 0.75, 0.25, 0.2383], ["Ga", 0.5, 0.5, 0.2383], ["Ga", 0.75, 0.75, 0.2383], ["P", 0.125, 0.375, 0.1986], ["P", 0.375, 0.125, 0.1986], ["P", 0.125, 0.875, 0.1986], ["P", 0.375, 0.625, 0.1986], ["P", 0.625, 0.375, 0.1986], ["P", 0.875, 0.125, 0.1986], ["P", 0.625, 0.875, 0.1986], ["P", 0.875, 0.625, 0.1986], ["Ga", 0.0, 0.25, 0.1589], ["Ga", 0.25, 0.0, 0.1589], ["Ga", 0.0, 0.75, 0.1589], ["Ga", 0.25, 0.5, 0.1589], ["Ga", 0.5, 0.25, 0.1589], ["Ga", 0.75, 0.0, 0.1589], ["Ga", 0.5, 0.75, 0.1589], ["Ga", 0.75, 0.5, 0.1589], ["P", 0.125, 0.125, 0.1192], ["P", 0.375, 0.375, 0.1192], ["P", 0.125, 0.625, 0.1192], ["P", 0.375, 0.875, 0.1192], ["P", 0.625, 0.125, 0.1192], ["P", 0.875, 0.375, 0.1192], ["P", 0.625, 0.625, 0.1192], ["P", 0.875, 0.875, 0.1192], ["Ga", 0.0009, 0.9973, 0.0797], ["Ga", 0.2563, 0.2471, 0.0798], ["Ga", 0.9979, 0.5025, 0.0776], ["Ga", 0.2493, 0.7475, 0.0792], ["Ga", 0.5028, 0.9979, 0.0791], ["Ga", 0.75, 0.2512, 0.0788], ["Ga", 0.5028, 0.495, 0.0797], ["Ga", 0.7547, 0.7464, 0.0796], ["P", 0.1306, 0.372, 0.042], ["P", 0.3823, 0.123, 0.0374], ["P", 0.1168, 0.8661, 0.0387], ["P", 0.38, 0.6236, 0.0426], ["P", 0.6274, 0.3752, 0.0377], ["P", 0.8801, 0.127, 0.0406], ["P", 0.6289, 0.8705, 0.0416], ["P", 0.8689, 0.6261, 0.0353], ["Ga", 0.0236, 0.2374, 0.0022], ["Ga", 0.2377, 0.0052, 0.0051], ["Ga", 0.9721, 0.7685, 0.9942], ["Ga", 0.2628, 0.4912, 0.0054], ["Ga", 0.507, 0.2498, 0.9968], ["Ga", 0.752, 0.998, 0.0053], ["Ga", 0.515, 0.7347, 0.0023], ["Ga", 0.7201, 0.5249, 0.9944], ["O", 0.0378, 0.2705, 0.4381], ["Ga", 0.0615, 0.6115, 0.8552], ["O", 0.1262, 0.0697, 0.8463], ["B", 0.9019, 0.1589, 0.7745], ["O", 0.278, 0.5506, 0.7461], ["Ga", 0.6987, 0.2926, 0.8091], ["O", 0.0346, 0.6241, 0.7417], ["O", 0.9063, 0.238, 0.7412], ["O", 0.4245, 0.2656, 0.4802], ["O", 0.9813, 0.9737, 0.6897], ["O", 0.7376, 0.3735, 0.7603], ["O", 0.5404, 0.2302, 0.7917], ["O", 0.6819, 0.2737, 0.6484], ["O", 0.2845, 0.2011, 0.5631], ["B", 0.307, 0.0365, 0.7179], ["O", 0.6402, 0.8754, 0.5279], ["B", 0.5089, 0.1304, 0.5691], ["B", 0.6972, 0.1524, 0.9432], ["O", 0.9846, 0.9749, 0.9174], ["O", 0.6452, 0.1093, 0.9768], ["Ga", 0.0774, 0.7275, 0.6301], ["B", 0.9724, 0.9021, 0.4487], ["O", 0.2656, 0.9652, 0.5765], ["O", 0.3765, 0.3567, 0.4168], ["Ga", 0.2874, 0.0537, 0.5288], ["O", 0.6379, 0.9083, 0.7638], ["Ga", 0.7053, 0.1759, 0.6077], ["Ga", 0.7391, 0.9342, 0.8043], ["Ga", 0.5704, 0.0031, 0.4987], ["O", 0.334, 0.182, 0.7922], ["Ga", 0.6806, 0.8729, 0.6376], ["O", 0.6097, 0.6313, 0.9753], ["O", 0.915, 0.4461, 0.428], ["O", 0.6898, 0.0266, 0.8472], ["O", 0.5706, 0.2907, 0.7072], ["O", 0.1941, 0.1618, 0.9037], ["Ga", 0.1109, 0.5303, 0.7763], ["B", 0.8772, 0.9415, 0.932], ["Ga", 0.152, 0.2814, 0.5418], ["O", 0.4317, 0.2137, 0.8544], ["B", 0.8279, 0.5347, 0.6975], ["O", 0.82, 0.058, 0.7693], ["O", 0.4629, 0.0701, 0.5348], ["Ga", 0.9989, 0.3381, 0.8204], ["B", 0.8434, 0.333, 0.9541], ["O", 0.3786, 0.6301, 0.8558], ["B", 0.4201, 0.387, 0.9439], ["O", 0.6877, 0.6671, 0.4296], ["O", 0.142, 0.8938, 0.6285], ["O", 0.8628, 0.2352, 0.81], ["O", 0.9987, 0.9331, 0.8105], ["O", 0.2026, 0.1, 0.7267], ["O", 0.3728, 0.6922, 0.7907], ["O", 0.7218, 0.0773, 0.5037], ["O", 0.3418, 0.7561, 0.6578], ["O", 0.1256, 0.64, 0.4203], ["O", 0.7711, 0.9515, 0.9101], ["B", 0.2084, 0.8738, 0.5956], ["O", 0.7634, 0.4264, 0.9538], ["O", 0.2678, 0.1887, 0.437], ["O", 0.0131, 0.6942, 0.9484], ["Ga", 0.129, 0.013, 0.6702], ["O", 0.7783, 0.8945, 0.6849], ["Ga", 0.3191, 0.6064, 0.9041], ["O", 0.8611, 0.8994, 0.9714], ["O", 0.3317, 0.3377, 0.7362], ["Ga", 0.7462, 0.244, 0.4953], ["O", 0.6425, 0.1212, 0.9067], ["Ga", 0.7172, 0.9934, 0.7273], ["B", 0.6436, 0.2187, 0.6818], ["Ga", 0.6211, 0.4466, 0.7248], ["O", 0.7436, 0.7422, 0.6114], ["O", 0.2007, 0.1416, 0.6482], ["B", 0.895, 0.8326, 0.5122], ["B", 0.9281, 0.3287, 0.4386], ["O", 0.9613, 0.3399, 0.9657], ["O", 0.1397, 0.5831, 0.9023], ["O", 0.7064, 0.0026, 0.6039], ["B", 0.3329, 0.843, 0.9503], ["O", 0.483, 0.96, 0.4541], ["B", 0.6803, 0.7707, 0.509], ["B", 0.4528, 0.7811, 0.6395], ["O", 0.8463, 0.158, 0.5759], ["O", 0.023, 0.2835, 0.5735], ["O", 0.4166, 0.8494, 0.9794], ["Ga", 0.5558, 0.2665, 0.8854], ["B", 0.3181, 0.6412, 0.823], ["B", 0.3589, 0.2749, 0.4479], ["O", 0.3007, 0.5109, 0.5669], ["Ga", 0.4561, 0.2173, 0.7428], ["O", 0.3475, 0.7543, 0.727], ["O", 0.0213, 0.7679, 0.8547], ["O", 0.9234, 0.834, 0.6393], ["O", 0.8286, 0.8114, 0.825], ["B", 0.3595, 0.9111, 0.4577], ["O", 0.1161, 0.6786, 0.679], ["B", 0.1415, 0.1767, 0.8684], ["Ga", 0.1143, 0.1425, 0.4598], ["O", 0.8188, 0.26, 0.4441], ["B", 0.8645, 0.7382, 0.6159], ["O", 0.5108, 0.5559, 0.4475], ["O", 0.6224, 0.3504, 0.4922], ["B", 0.7067, 0.0271, 0.8853], ["Ga", 0.346, 0.6535, 0.5835], ["B", 0.3655, 0.4563, 0.7422], ["B", 0.1086, 0.6193, 0.9411], ["B", 0.3262, 0.4463, 0.5333], ["Ga", 0.7751, 0.0034, 0.5535], ["B", 0.0237, 0.6381, 0.7028], ["O", 0.5304, 0.8573, 0.6573], ["O", 0.4235, 0.0682, 0.7224], ["O", 0.1053, 0.3603, 0.7759], ["O", 0.2744, 0.93, 0.6952], ["O", 0.141, 0.1329, 0.5106], ["B", 0.3365, 0.6674, 0.7543], ["Ga", 0.1898, 0.2206, 0.7643], ["B", 0.898, 0.9014, 0.6724], ["O", 0.4475, 0.4358, 0.5228], ["Ga", 0.1272, 0.0439, 0.932], ["O", 0.8768, 0.4223, 0.7089], ["B", 0.9181, 0.2457, 0.5564], ["O", 0.3226, 0.7611, 0.9221], ["Ga", 0.3002, 0.1185, 0.609], ["O", 0.8017, 0.2166, 0.941], ["O", 0.4815, 0.4982, 0.7458], ["O", 0.2071, 0.7492, 0.5859], ["B", 0.9485, 0.8343, 0.8312], ["O", 0.1201, 0.1131, 0.9825], ["O", 0.2919, 0.9397, 0.4888], ["O", 0.7057, 0.5548, 0.697], ["O", 0.6715, 0.1034, 0.691], ["O", 0.9837, 0.8527, 0.4836], ["O", 0.1943, 0.5816, 0.9671], ["O", 0.6199, 0.1287, 0.4212], ["O", 0.6082, 0.2024, 0.5641], ["O", 0.4736, 0.7281, 0.6037], ["O", 0.5952, 0.6956, 0.4923], ["O", 0.952, 0.6639, 0.6011], ["O", 0.9829, 0.5065, 0.8212], ["B", 0.8432, 0.3425, 0.7373], ["O", 0.2479, 0.9414, 0.9536], ["O", 0.1, 0.2883, 0.8577], ["O", 0.3282, 0.8471, 0.4256], ["B", 0.5023, 0.3535, 0.4986], ["O", 0.4654, 0.1061, 0.6055], ["O", 0.6665, 0.3475, 0.8568], ["B", 0.3198, 0.809, 0.6934], ["O", 0.5057, 0.2912, 0.9384], ["O", 0.8862, 0.2847, 0.5201], ["B", 0.6005, 0.6383, 0.4562], ["O", 0.0463, 0.002, 0.4363], ["O", 0.3751, 0.3801, 0.9815], ["O", 0.9021, 0.9019, 0.5444], ["O", 0.8032, 0.7514, 0.5032], ["B", 0.4323, 0.2089, 0.8158], ["O", 0.2312, 0.3962, 0.5132], ["O", 0.3964, 0.4645, 0.9156], ["O", 0.8937, 0.8711, 0.4178], ["O", 0.9089, 0.6219, 0.6856], ["O", 0.1962, 0.6006, 0.8188], ["B", 0.0548, 0.0406, 0.8154], ["O", 0.0366, 0.1287, 0.7856]]}, "structure_after_r2scan": {"lattice_angstrom": [[10.9, 0.0, 0.0], [0.0, 10.9, 0.0], [0.0, 0.0, 34.305]], "sites_fractional": [["Ga", 0.9848, 0.9846, 0.3846], ["Ga", 0.2625, 0.262, 0.3854], ["Ga", 0.0239, 0.5326, 0.4004], ["Ga", 0.2348, 0.7401, 0.3994], ["Ga", 0.5179, 0.0164, 0.4024], ["Ga", 0.7238, 0.2305, 0.3991], ["Ga", 0.483, 0.4898, 0.4003], ["Ga", 0.7692, 0.7574, 0.3967], ["P", 0.1201, 0.3843, 0.3572], ["P", 0.382, 0.1158, 0.3564], ["P", 0.1301, 0.8706, 0.354], ["P", 0.3726, 0.6251, 0.3596], ["P", 0.6245, 0.3793, 0.3608], ["P", 0.8676, 0.1324, 0.3567], ["P", 0.6265, 0.8774, 0.3612], ["P", 0.8832, 0.6284, 0.357], ["Ga", 0.0007, 0.2533, 0.3174], ["Ga", 0.2517, 0.9999, 0.3162], ["Ga", 0.0002, 0.7494, 0.3158], ["Ga", 0.252, 0.503, 0.3175], ["Ga", 0.5042, 0.2528, 0.3182], ["Ga", 0.7463, 0.9988, 0.3177], ["Ga", 0.5007, 0.7496, 0.3198], ["Ga", 0.7517, 0.5022, 0.3193], ["P", 0.125, 0.125, 0.278], ["P", 0.375, 0.375, 0.278], ["P", 0.125, 0.625, 0.278], ["P", 0.375, 0.875, 0.278], ["P", 0.625, 0.125, 0.278], ["P", 0.875, 0.375, 0.278], ["P", 0.625, 0.625, 0.278], ["P", 0.875, 0.875, 0.278], ["Ga", 0.0, 0.0, 0.2383], ["Ga", 0.25, 0.25, 0.2383], ["Ga", 0.0, 0.5, 0.2383], ["Ga", 0.25, 0.75, 0.2383], ["Ga", 0.5, 0.0, 0.2383], ["Ga", 0.75, 0.25, 0.2383], ["Ga", 0.5, 0.5, 0.2383], ["Ga", 0.75, 0.75, 0.2383], ["P", 0.125, 0.375, 0.1986], ["P", 0.375, 0.125, 0.1986], ["P", 0.125, 0.875, 0.1986], ["P", 0.375, 0.625, 0.1986], ["P", 0.625, 0.375, 0.1986], ["P", 0.875, 0.125, 0.1986], ["P", 0.625, 0.875, 0.1986], ["P", 0.875, 0.625, 0.1986], ["Ga", 0.0, 0.25, 0.1589], ["Ga", 0.25, 0.0, 0.1589], ["Ga", 0.0, 0.75, 0.1589], ["Ga", 0.25, 0.5, 0.1589], ["Ga", 0.5, 0.25, 0.1589], ["Ga", 0.75, 0.0, 0.1589], ["Ga", 0.5, 0.75, 0.1589], ["Ga", 0.75, 0.5, 0.1589], ["P", 0.125, 0.125, 0.1192], ["P", 0.375, 0.375, 0.1192], ["P", 0.125, 0.625, 0.1192], ["P", 0.375, 0.875, 0.1192], ["P", 0.625, 0.125, 0.1192], ["P", 0.875, 0.375, 0.1192], ["P", 0.625, 0.625, 0.1192], ["P", 0.875, 0.875, 0.1192], ["Ga", 0.0006, 0.9975, 0.0795], ["Ga", 0.2549, 0.2478, 0.0796], ["Ga", 0.9975, 0.5023, 0.0778], ["Ga", 0.2482, 0.7483, 0.0793], ["Ga", 0.501, 0.9994, 0.0792], ["Ga", 0.7489, 0.2519, 0.0788], ["Ga", 0.5018, 0.4959, 0.0798], ["Ga", 0.7537, 0.7467, 0.0796], ["P", 0.1289, 0.3721, 0.0418], ["P", 0.3797, 0.1239, 0.037], ["P", 0.1155, 0.865, 0.0384], ["P", 0.3784, 0.6243, 0.0428], ["P", 0.6251, 0.3755, 0.0377], ["P", 0.8785, 0.1273, 0.0409], ["P", 0.6257, 0.8708, 0.042], ["P", 0.8675, 0.6242, 0.0358], ["Ga", 0.0215, 0.2364, 0.0022], ["Ga", 0.2366, 0.0036, 0.0047], ["Ga", 0.9688, 0.7669, 0.9948], ["Ga", 0.2594, 0.4943, 0.0054], ["Ga", 0.5005, 0.2543, 0.9966], ["Ga", 0.7482, 0.9991, 0.0061], ["Ga", 0.5123, 0.7355, 0.0023], ["Ga", 0.7178, 0.5246, 0.9946], ["O", 0.0226, 0.2639, 0.4375], ["Ga", 0.0477, 0.5946, 0.8567], ["O", 0.0914, 0.069, 0.8512], ["B", 0.8759, 0.1495, 0.7764], ["O", 0.251, 0.5218, 0.7459], ["Ga", 0.6648, 0.2775, 0.8078], ["O", 0.0329, 0.6351, 0.7456], ["O", 0.8784, 0.2256, 0.742], ["O", 0.423, 0.2723, 0.4809], ["O", 0.9418, 0.9813, 0.6909], ["O", 0.7026, 0.3534, 0.7579], ["O", 0.5057, 0.2118, 0.7912], ["O", 0.7014, 0.2145, 0.6605], ["O", 0.264, 0.2144, 0.5665], ["B", 0.2679, 0.0124, 0.7233], ["O", 0.6254, 0.8881, 0.5268], ["B", 0.4847, 0.1399, 0.5765], ["B", 0.6953, 0.1526, 0.9434], ["O", 0.9798, 0.9654, 0.9194], ["O", 0.6441, 0.1119, 0.9774], ["Ga", 0.0426, 0.7398, 0.6324], ["B", 0.9702, 0.9033, 0.4499], ["O", 0.2297, 0.9816, 0.5801], ["O", 0.3719, 0.3592, 0.4176], ["Ga", 0.2715, 0.06, 0.5325], ["O", 0.6344, 0.8751, 0.7677], ["Ga", 0.6932, 0.1724, 0.6105], ["Ga", 0.7312, 0.9136, 0.8086], ["Ga", 0.5474, 0.021, 0.5016], ["O", 0.2913, 0.168, 0.8007], ["Ga", 0.6419, 0.874, 0.635], ["O", 0.6084, 0.6324, 0.976], ["O", 0.9184, 0.4541, 0.4328], ["O", 0.6791, 0.0124, 0.8494], ["O", 0.531, 0.2972, 0.6978], ["O", 0.1758, 0.1675, 0.9051], ["Ga", 0.0844, 0.517, 0.7776], ["B", 0.8714, 0.9365, 0.9342], ["Ga", 0.1346, 0.2866, 0.5411], ["O", 0.4178, 0.1906, 0.8564], ["B", 0.8103, 0.5333, 0.7036], ["O", 0.7988, 0.0446, 0.7725], ["O", 0.4452, 0.079, 0.5411], ["Ga", 0.9717, 0.3271, 0.8206], ["B", 0.8402, 0.3327, 0.9544], ["O", 0.3586, 0.6439, 0.8521], ["B", 0.4135, 0.3906, 0.9428], ["O", 0.6835, 0.6632, 0.429], ["O", 0.1001, 0.9088, 0.6309], ["O", 0.8321, 0.2298, 0.8102], ["O", 0.9809, 0.9264, 0.8129], ["O", 0.1659, 0.0842, 0.7297], ["O", 0.3265, 0.6877, 0.7854], ["O", 0.6968, 0.0972, 0.5072], ["O", 0.2981, 0.7672, 0.6519], ["O", 0.1259, 0.6409, 0.4224], ["O", 0.7643, 0.9494, 0.9131], ["B", 0.1637, 0.8924, 0.5973], ["O", 0.759, 0.4253, 0.9541], ["O", 0.2623, 0.1935, 0.4389], ["O", 0.0044, 0.6939, 0.9483], ["Ga", 0.096, 0.0199, 0.6759], ["O", 0.7345, 0.9199, 0.6823], ["Ga", 0.3112, 0.6088, 0.9013], ["O", 0.8561, 0.897, 0.9737], ["O", 0.3133, 0.3097, 0.739], ["Ga", 0.7315, 0.2601, 0.4957], ["O", 0.6388, 0.12, 0.9072], ["Ga", 0.6933, 0.98, 0.7329], ["B", 0.6186, 0.2067, 0.6891], ["Ga", 0.5925, 0.438, 0.7233], ["O", 0.7076, 0.7359, 0.6143], ["O", 0.1764, 0.145, 0.6541], ["B", 0.8819, 0.8418, 0.5123], ["B", 0.9203, 0.334, 0.4402], ["O", 0.9574, 0.3411, 0.9667], ["O", 0.1328, 0.5789, 0.9037], ["O", 0.6814, 0.0013, 0.6021], ["B", 0.3298, 0.8419, 0.9502], ["O", 0.4678, 0.9751, 0.4561], ["B", 0.6646, 0.7859, 0.5064], ["B", 0.4076, 0.7946, 0.6336], ["O", 0.8285, 0.1622, 0.5774], ["O", 0.0089, 0.2842, 0.5747], ["O", 0.4112, 0.8498, 0.9801], ["Ga", 0.5397, 0.2544, 0.8852], ["B", 0.2915, 0.6346, 0.8204], ["B", 0.3539, 0.2796, 0.4489], ["O", 0.2496, 0.562, 0.5458], ["Ga", 0.4494, 0.1908, 0.7392], ["O", 0.3202, 0.7107, 0.7174], ["O", 0.0274, 0.7553, 0.8526], ["O", 0.8846, 0.8339, 0.6425], ["O", 0.8224, 0.7947, 0.831], ["B", 0.3498, 0.9157, 0.4612], ["O", 0.0884, 0.6949, 0.6813], ["B", 0.1141, 0.1791, 0.8711], ["Ga", 0.1085, 0.1453, 0.4603], ["O", 0.8045, 0.2751, 0.4455], ["B", 0.8282, 0.7339, 0.6197], ["O", 0.5037, 0.5587, 0.4475], ["O", 0.6097, 0.3687, 0.5007], ["B", 0.699, 0.0204, 0.8873], ["Ga", 0.2983, 0.6889, 0.5714], ["B", 0.3419, 0.4312, 0.7438], ["B", 0.1016, 0.6199, 0.9421], ["B", 0.2946, 0.467, 0.5236], ["Ga", 0.7552, 0.0085, 0.5527], ["B", 0.0052, 0.6486, 0.7075], ["O", 0.4908, 0.8592, 0.6537], ["O", 0.3836, 0.0404, 0.73], ["O", 0.0779, 0.3484, 0.776], ["O", 0.2297, 0.9069, 0.7015], ["O", 0.1291, 0.1354, 0.5116], ["B", 0.3015, 0.6443, 0.7498], ["Ga", 0.1734, 0.2138, 0.7655], ["B", 0.8579, 0.9135, 0.6725], ["O", 0.4195, 0.4542, 0.5199], ["Ga", 0.1206, 0.0407, 0.9323], ["O", 0.8639, 0.4249, 0.7168], ["B", 0.9028, 0.2486, 0.5577], ["O", 0.3224, 0.7585, 0.9224], ["Ga", 0.2684, 0.1314, 0.6126], ["O", 0.7996, 0.2169, 0.9408], ["O", 0.4558, 0.4784, 0.7482], ["O", 0.1564, 0.7709, 0.5847], ["B", 0.9429, 0.8217, 0.8335], ["O", 0.1158, 0.1096, 0.983], ["O", 0.2892, 0.9381, 0.4948], ["O", 0.6876, 0.5453, 0.6989], ["O", 0.6078, 0.1175, 0.7171], ["O", 0.977, 0.8582, 0.4857], ["O", 0.1849, 0.5892, 0.9696], ["O", 0.6166, 0.1313, 0.4226], ["O", 0.5817, 0.2166, 0.5737], ["O", 0.4242, 0.7554, 0.5957], ["O", 0.5796, 0.7135, 0.4888], ["O", 0.9184, 0.6602, 0.6067], ["O", 0.9597, 0.4976, 0.822], ["B", 0.8177, 0.332, 0.7388], ["O", 0.2448, 0.9406, 0.9528], ["O", 0.0684, 0.2891, 0.8605], ["O", 0.3174, 0.8494, 0.4301], ["B", 0.4876, 0.3681, 0.5004], ["O", 0.4341, 0.1119, 0.6116], ["O", 0.6384, 0.342, 0.8544], ["B", 0.2775, 0.7909, 0.691], ["O", 0.4959, 0.2917, 0.9376], ["O", 0.8732, 0.2884, 0.5215], ["B", 0.5917, 0.6441, 0.4549], ["O", 0.0468, 0.0008, 0.4376], ["O", 0.3734, 0.3869, 0.9811], ["O", 0.885, 0.9097, 0.545], ["O", 0.7879, 0.7652, 0.5014], ["B", 0.4007, 0.1903, 0.8177], ["O", 0.2099, 0.3902, 0.5077], ["O", 0.388, 0.4673, 0.9142], ["O", 0.8923, 0.872, 0.4191], ["O", 0.887, 0.6267, 0.6938], ["O", 0.1805, 0.5706, 0.8203], ["B", 0.0287, 0.0376, 0.8188], ["O", 0.0086, 0.1254, 0.7893]]}, "definitions": "The barrier for holes is the channel's valence edge less the insulator's, and that for electrons is the insulator's conduction edge less the channel's. By our own rule, the glass's valence edge passes over one filled level for every 20 anions, which in oxides usually puts it 0.2 to 0.7 eV under the highest, and with nitrogen can put it further. Its conduction edge passes over up to as many empty levels that are spread over fewer than ten atoms.", "run_times": ["r²SCAN and HSE06 on the channel's crystal in our DFT code (8 atoms): 15 s on 16 vCPUs (AMD EPYC).", "melt, quench and vibrations of the glass with PET-MAD, 6 runs (125 atoms): 2,158 to 3,386 s each on 4 vCPUs (AMD EPYC).", "r²SCAN relaxation of the glass in our DFT code, 6 runs (125 atoms): 205 to 811 s each on 16 vCPUs (AMD EPYC, Intel Xeon).", "levels of the glass in our DFT code, once with HSE06 and twice with dielectric-dependent PBE0, 6 runs (125 atoms): 286 to 542 s each on 16 vCPUs (AMD EPYC).", "melt and quench of the insulator on the channel with PET-MAD, 10 runs (250 atoms): 810 to 1,609 s each on 16 vCPUs (AMD EPYC, Intel Xeon).", "r²SCAN relaxation of the stack in our DFT code, 10 runs (250 atoms): 189 to 366 s each on 16 vCPUs (AMD EPYC, Intel Xeon)."]}